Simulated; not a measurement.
{"reaction": "Mo(EtCp)(CO)2(NO) → Mo(EtCp)(CO)2 + NO", "what": "Loss of NO from dicarbonyl(ethylcyclopentadienyl)(nitrosyl)molybdenum as a neutral molecule, in the gas", "ligands": {"EtCp": "ethylcyclopentadienyl", "CO": "carbonyl", "NO": "nitrosyl"}, "about": "Each species is calculated as one uncharged molecule in vacuum, in its lowest form found, whatever its form in a real solid, liquid or vapour. Molecules are chosen to fill series, and some have never been made.", "series": ["Loss of NO from Mo(CO)2(NO)Z as a neutral molecule, in the gas"], "method": {"program": "The DFT code, in Gaussian basis sets, with all electrons and scalar relativity (X2C).", "structures": "Shapes, conformers and spins were searched with the learned potential OrbMol-v2. The lowest few of each spin were then relaxed in PBE0-D3(BJ), which also gave the harmonic vibrations. That used x2c-TZVPPall on C and H, and the energies' basis on other atoms.", "energies": "Single points on those structures, each with a search for lower electronic states, in x2c-TZVPPall (quadruple zeta from K on) with added diffuse functions, and with no counterpoise correction. Open shells are unrestricted, and so is a singlet where that lowers it. Each species has the spin that is lowest in ωB97M-V, which is the main method. ωB97M(2) is a double hybrid. Its second-order term can fail badly for a partly filled d shell, above all in the first row.", "CCSD(T)": "On restricted Hartree–Fock orbitals, in x2c-TZVPPall, plus MP2's change on going to x2c-QZVPPall with added diffuse functions. Hf to Hg instead have cc-pwCVTZ-PP and cc-pwCVQZ-PP, with core potentials. The valence is correlated, with any shells just under it, and the rest is frozen. It isn't extrapolated to a complete basis.", "thermal_terms": "An ideal gas at 1 bar, of rigid rotors with PBE0-D3(BJ)'s unscaled harmonic vibrations. The entropy of modes under about 100 cm⁻¹ is damped by Grimme's formula. Only one conformer counts, so entropies and free energies of floppy molecules are rough. All the methods share these terms, and the spin–orbit shift.", "charges_and_bond_orders": "Intrinsic charges and spin populations come from the DFT code's own form of intrinsic atomic orbitals, and bond orders are Wiberg–Mayer indices in similar orbitals.", "spin_orbit_coupling": "Its shift is that of self-consistent two-component PBE0, in a triple-zeta basis with spin–orbit core potentials on heavy atoms. A light degenerate radical has its first-order lowering instead, and a free F, Cl or Br atom has its hydride's shift plus that lowering (an atom's from the DFT code's built-in PBE atom)."}, "check_against_measurements": "This reaction counts as unchecked, as the check had too few cases like it. On 25 measured binding enthalpies of neutral ligands (mostly CO on transition metals, and amines and ethers on group 13), ωB97M-V is off by a mean of 13 kJ/mol (12%), and misses the marks that were set beforehand.", "check_of_the_search": "Of 139 random reactions that were searched again, with 2.5 times the effort and other random starts, 0 of 263 species and 2 of 32 saddles came out over 4 kJ/mol lower. The largest fall in a barrier was 41 kJ/mol (13%). The reaction enthalpies moved by a mean of 0.1 kJ/mol (0.04%). That leaves out 1 whose repeat hadn't ended.", "doubts": ["Some of these results are doubtful; see the notes after them."], "products_less_reactants": {"enthalpy_at_298_K_kJ_per_mol": {"ωB97M-V": 302.6, "PBE0-D3(BJ)": 337.4, "r²SCAN-D4": 369.3, "ωB97M(2)": 359.2, "CCSD(T)": 349.6}, "agreement": "The 5 values agree on its sign. They span 67 kJ/mol, or 22% of ωB97M-V's.", "its_parts_kJ_per_mol": {"ωB97M-V electronic energy": 311.9, "spin–orbit shift": -1.1, "PBE0-D3(BJ) zero-point energy": -11.7, "heating to 298 K": 3.5}, "PBE0-D3(BJ)_entropy_at_298_K_J_per_mol_K": 174, "ωB97M-V_Gibbs_energy_at_1_bar_kJ_per_mol": {"298 K": 251, "500 K": 214, "700 K": 177}, "D3(BJ)_dispersion's_part_of_PBE0's_value_kJ_per_mol": 8.8}, "the_broken_bond_in_PBE0-D3(BJ)": {"ligand": "NO", "distances_Å": {"Mo–N": 1.801}, "bond_order": 1.5, "relaxed_force_constant_N_per_m": 520, "ligand's_intrinsic_charge_e": -0.15, "ligand's_Bader_charge_e": -0.49, "electronic_energy_to_part_the_unrelaxed_fragments_kJ_per_mol": 364, "their_relaxation_afterwards_kJ_per_mol": {"the rest": -15, "the ligand": -3}}, "ceilings_on_the_rate": {"method": "A rough ceiling, as no path was searched: the equilibrium constant, times the rate at which the two products would rejoin if every collision of hard spheres 5 Å across did so, and at most kT/h. A barrier to rejoining, a change of spin or the need to line up makes the real rate lower, perhaps by powers of ten. It's the forward rate alone, in the high-pressure limit, so a small molecule at a reactor's pressure can be far slower, and a surface far faster. The rates aren't checked against measurements, and an error of 10 kJ/mol changes one 8-fold at 300 °C. The methods share their entropies, whose error can be tenfold too, and isn't in the spread.", "200 °C": {"log10_of_the_rate_per_s": {"ωB97M-V": -14.3, "PBE0-D3(BJ)": -18.1, "r²SCAN-D4": -21.7, "ωB97M(2)": -20.5, "CCSD(T)": -19.5}, "spread_across_methods_in_powers_of_ten": 7.4, "in_ωB97M-V": {"set_by": "the products' parting", "ΔH_kJ_per_mol": 302, "log10_of_the_prefactor_of_exp(−ΔH/RT)_per_s": 19.0}}, "300 °C": {"log10_of_the_rate_per_s": {"ωB97M-V": -8.5, "PBE0-D3(BJ)": -11.6, "r²SCAN-D4": -14.5, "ωB97M(2)": -13.6, "CCSD(T)": -12.7}, "spread_across_methods_in_powers_of_ten": 6.1, "in_ωB97M-V": {"set_by": "the products' parting", "ΔH_kJ_per_mol": 301, "log10_of_the_prefactor_of_exp(−ΔH/RT)_per_s": 19.0}}, "400 °C": {"log10_of_the_rate_per_s": {"ωB97M-V": -4.4, "PBE0-D3(BJ)": -7.1, "r²SCAN-D4": -9.5, "ωB97M(2)": -8.8, "CCSD(T)": -8.0}, "spread_across_methods_in_powers_of_ten": 5.2, "in_ωB97M-V": {"set_by": "the products' parting", "ΔH_kJ_per_mol": 301, "log10_of_the_prefactor_of_exp(−ΔH/RT)_per_s": 19.0}}}, "species": [{"species": "Mo(EtCp)(CO)2(NO)", "name": "dicarbonyl(ethylcyclopentadienyl)(nitrosyl)molybdenum", "formula": "C9H9MoNO3", "spin": "singlet", "spins_tried": ["singlet", "triplet", "quintet"], "starts_relaxed": {"by the learned potential": 46, "by DFT, until clearly higher": 10}, "in_PBE0-D3(BJ)": {"bonds_to_the_centre": [{"ligand": "EtCp", "count": 1, "binds": "by 5 of its 5 possible donor atoms", "distances_Å": {"Mo–C": [2.351, 2.352, 2.361, 2.366, 2.375]}, "sum_of_those_bonds'_orders": 1.09, "ligand's_intrinsic_charge_e": -0.3}, {"ligand": "CO", "count": 2, "distances_Å": {"Mo–C": 1.974}, "bond_order": 1.02, "relaxed_force_constant_N_per_m": 275, "ligand's_intrinsic_charge_e": -0.08}, {"ligand": "NO", "count": 1, "distances_Å": {"Mo–N": 1.801}, "bond_order": 1.5, "relaxed_force_constant_N_per_m": 520, "ligand's_intrinsic_charge_e": -0.15}], "angles_degrees": {"C–Mo–C": [88], "C–Mo–EtCp": [121, 122], "C–Mo–N": [91], "EtCp–Mo–N": [131]}, "centre's_charge_e": {"intrinsic": 0.6, "Bader": 1.44}, "dipole_moment_D": 4.1, "highest_filled_level_eV": -6.31, "orbital_gap_eV": 4.57, "zero_point_energy_kJ_per_mol": 437.1, "entropy_at_298_K_J_per_mol_K": 500, "strongest_harmonic_infrared_bands_[cm⁻¹,km/mol]": [[484, 62], [826, 54], [1827, 1339], [2044, 1158], [2110, 748]], "atoms_Å": "Mo 0.000 0.000 0.000; C -2.158 -0.231 0.941; C -2.334 0.088 -0.428; C -3.069 1.262 -0.995; C -3.085 2.491 -0.104; C -1.778 -0.986 -1.183; C -1.274 -1.957 -0.276; C -1.509 -1.492 1.035; H -2.470 0.378 1.775; H -2.642 1.510 -1.969; H -4.099 0.943 -1.192; H -3.575 2.289 0.850; H -3.628 3.305 -0.585; H -2.071 2.837 0.105; H -1.776 -1.060 -2.260; H -0.803 -2.890 -0.544; H -1.240 -2.001 1.948; C 0.312 1.632 -1.066; O 0.447 2.586 -1.684; C 1.588 -0.803 -0.864; O 2.495 -1.295 -1.357; N 1.005 0.637 1.351; O 1.613 1.035 2.258"}}, {"species": "Mo(EtCp)(CO)2", "name": "dicarbonyl(ethylcyclopentadienyl)molybdenum", "formula": "C9H9MoO2", "spin": "doublet", "⟨S²⟩_in_ωB97M-V": 0.758, "spins_tried": ["doublet", "quartet", "sextet"], "electronic_energies_of_other_low_spins_over_this_one_kJ_per_mol": {"quartet": {"ωB97M-V": 17.1, "PBE0-D3(BJ)": 16.7, "r²SCAN-D4": 24.3, "ωB97M(2)": 34.8}}, "starts_relaxed": {"by the learned potential": 74, "by DFT, until clearly higher": 9}, "in_PBE0-D3(BJ)": {"bonds_to_the_centre": [{"ligand": "EtCp", "count": 1, "binds": "by 5 of its 5 possible donor atoms", "distances_Å": {"Mo–C": [2.236, 2.291, 2.312, 2.363, 2.371]}, "sum_of_those_bonds'_orders": 1.51, "ligand's_intrinsic_charge_e": -0.23}, {"ligand": "CO", "count": 2, "distances_Å": {"Mo–C": 1.949}, "bond_order": 1.19, "relaxed_force_constant_N_per_m": 281, "ligand's_intrinsic_charge_e": -0.15}], "angles_degrees": {"C–Mo–C": [80], "C–Mo–EtCp": [122]}, "centre's_charge_e": {"intrinsic": 0.55, "Bader": 1.14}, "centre's_intrinsic_spin_population": 0.8, "dipole_moment_D": 4.36, "highest_filled_level_eV": -5.6, "orbital_gap_eV": 2.95, "zero_point_energy_kJ_per_mol": 413.3, "entropy_at_298_K_J_per_mol_K": 463, "strongest_harmonic_infrared_bands_[cm⁻¹,km/mol]": [[472, 46], [814, 31], [1961, 1266], [2042, 1120], [3131, 47]], "atoms_Å": "Mo 0.000 0.000 0.000; C 1.750 -0.211 -1.375; C 1.669 -1.453 -0.671; C 2.737 -2.019 0.209; C 2.241 -2.978 1.276; C 0.455 -2.073 -1.056; C -0.203 -1.240 -2.001; C 0.596 -0.097 -2.210; H 2.586 0.470 -1.347; H 3.460 -2.533 -0.436; H 3.281 -1.194 0.673; H 1.744 -3.845 0.837; H 3.072 -3.346 1.878; H 1.533 -2.484 1.943; H 0.093 -3.025 -0.698; H -1.148 -1.450 -2.478; H 0.381 0.717 -2.884; C -0.068 1.947 0.001; O -0.015 3.098 -0.040; C 0.938 0.380 1.662; O 1.589 0.610 2.586"}}, {"species": "NO", "name": "nitric oxide", "formula": "NO", "smiles": "[N]=O", "spin": "doublet", "⟨S²⟩_in_ωB97M-V": 0.753}], "notes_on_the_results": {"doubts": ["ωB97M-V's reaction energy is 47 kJ/mol below CCSD(T)'s 359 (both electronic), so the main value is unsure.", "In ωB97M-V the quartet of Mo(EtCp)(CO)2 is only 17 kJ/mol higher, which is too little to be sure of its spin."]}, "run_times": ["search over shapes, conformers and spins, with the learned potential OrbMol-v2, 3 runs (2 to 23 atoms): 11 to 298 s each on 4 vCPUs (AMD EPYC).", "PBE0-D3(BJ) relaxations and vibrations, in the DFT code (23 atoms): 1,857 s on 16 vCPUs (AMD EPYC).", "single points in four functionals, with PBE0's charges and bond orders, in the DFT code (23 atoms): 168 s on 16 vCPUs (AMD EPYC).", "PBE0-D3(BJ) relaxations and vibrations, in the DFT code (21 atoms): 3,259 s on 8 vCPUs (AMD EPYC).", "single points in four functionals, with PBE0's charges and bond orders, in the DFT code, 2 runs (21 atoms): 391 to 783 s each on 8 vCPUs (AMD EPYC, Intel Xeon).", "PBE0-D3(BJ) relaxations and vibrations, in the DFT code (2 atoms): 6 s on 4 vCPUs (AMD EPYC).", "single points in four functionals, with PBE0's charges and bond orders, in the DFT code (2 atoms): 8 s on 4 vCPUs (AMD EPYC).", "PBE0 single points without and with spin–orbit coupling, in the DFT code, 2 runs (21 to 23 atoms): 33 to 175 s each on 8 vCPUs (AMD EPYC, Intel Xeon).", "CCSD(T) in a triple-zeta basis, and MP2 in a quadruple-zeta one, in the DFT code, 2 runs (21 to 23 atoms): 57 to 187 s each on one H200.", "PBE0 single points without and with spin–orbit coupling, in the DFT code (2 atoms): 4 s on 4 vCPUs (AMD EPYC).", "CCSD(T) in a triple-zeta basis, and MP2 in a quadruple-zeta one, in the DFT code (2 atoms): 4 s on 4 vCPUs (AMD EPYC).", "PBE0-D3(BJ) single points of the two unrelaxed fragments, in the DFT code (21 atoms): 31 s on 8 vCPUs (AMD EPYC)."]}